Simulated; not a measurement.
{"material": "A free film of tetragonal (P4₂/nmc) Hf0.5Zr0.5O2 with (001) faces, 6 layers of cations thick, at its crystal's own lattice, with 2 × (O replaced by 2 F) on each face of the cell", "series": ["A free film of tetragonal (P4₂/nmc) Hf0.5Zr0.5O2 with (001) faces, 6 layers of cations thick, at its crystal's own lattice, with both faces ended alike. What changes is the ending.", "A free film of a compound in the phase tetragonal (P4₂/nmc) with (001) faces, 6 layers of cations thick, at its crystal's own lattice, with 2 × (O replaced by 2 F) on each face of the cell. What changes is the compound.", "A free film of Hf0.5Zr0.5O2 with faces that come from the fluorite cube's {100}, 6 layers of cations thick, at its crystal's own lattice, with 2 × (O replaced by 2 F) on each face of the cell. What changes is the phase and its face.", "A free film of tetragonal (P4₂/nmc) Hf0.5Zr0.5O2 with (001) faces, 6 layers of cations thick, at its crystal's own lattice, with n × (O replaced by 2 F) on each face of the cell. What changes is the number n.", "A free film of tetragonal (P4₂/nmc) Hf0.5Zr0.5O2 with (001) faces, at its crystal's own lattice, with 2 × (O replaced by 2 F) on each face of the cell. What changes is the thickness."], "method": "Plane-wave PAW DFT in VASP 6.6.1, with static nuclei and a 600 eV cutoff, on a neutral periodic film of Zr6Hf6O20F8 with 14 Å of vacuum and a dipole correction. It was cut from the crystal's r²SCAN+rVV10 structure (indexed on a cell of 3.580, 3.580 and 5.181 Å at 90.0°, 90.0° and 90.0°), with a face of 5.063 × 5.063 Å at 90.0°. Hf and Zr fill alternate planes, which cross the film. Energies are on a 2×2 k-mesh that is shifted off Γ. Levels are on a 2×2 one with Γ, which can miss a band's edge, and so are HSE06's energies, as differences from r²SCAN+rVV10's. One-shot HSE06 is HSE06's energy and levels on r²SCAN+rVV10's orbitals, without self-consistency. There is no vibrational energy, substrate or electrode. The learned potential PET-MAD, with an electrostatic term of ours, relaxed 519 arrangements of a face on 1 cut of the crystal, with the inside held, and then 55 whole films. It also relaxed 8 starts made from the forms that like films take at another thickness or strain, in a smaller cell or in a like compound, or from its own with Hf and Zr exchanged. With steps from PET-MAD, r²SCAN+rVV10 relaxed 6 structures, and this is the lowest that keeps the phase. The others ended +0.00, +0.11, -0.55, -1.32 and -1.32 eV from it. One that only DFT keeps may have little or no barrier against leaving its phase. No larger cell was searched, and no other phase unless this film or a like one fell into it. Every atom was free, with no symmetry. The other functionals' values are single points on that structure and on its crystal's. By our own marks, a film keeps its phase if at most a twentieth of its middle layers' bonds break, as few are new, and as vectors they lie within 0.3 Å of the crystal's on average, and keep 40% of the differences between their lengths. A bond that moves by over 1.2 Å counts as broken.", "known_errors": ["We have no measured energy for this sort of ending.", "The crystals' ionisation energies in HSE06, one-shot or self-consistent, against 9 from photoemission on oxides and GaN: 7% off on average (our mark is 10%), and 3 are too large in size; the changes between them are 71% off (mark 50%), and 24 of 27 go the right way. This missed our marks.", "A search with twice the effort, from another seed, found a lower form, by over 0.02 J/m², in 3 of 34 films with an ending or moved ions that keep their phase. The largest gain was 0.09 J/m², or 8% of their mean surface energy.", "The records give the forms so found, but a film with no such start may have missed as much.", "In PBEsol, Quantum ESPRESSO's energies for each area differ from VASP's by 1.1% on average, in 82 of our bare films.", "On average over the 306 of our bare Hf0.5Zr0.5O2 films that had both, one-shot HSE06 differs from self-consistent HSE06 by 0.2% in the energy for each area, +0.05 eV (+0.6%) in the ionisation energy and +0.13 eV (+2.4%) in the gap."], "doubts": ["Some of these results are doubtful; see the notes after them."], "thickness_at_the_crystal's_density_nm": 1.55, "r²SCAN+rVV10_phase": "Of the 48 bonds that its middle has as cut, it has broken 0, and it has made 0 new. As vectors they lie 0.22 Å from the crystal's, and have 47% of the differences between their lengths. The coordination there is 7.1. So it keeps its phase. It is only metastable, as another film that was found lies 1.32 eV a cell (110 meV per cation) lower in r²SCAN+rVV10, at the same lattice. Of the 48 bonds that that one's middle has as cut, it has broken 0, and it has made 0 new. As vectors they lie 0.33 Å from the crystal's, and have 4% of the differences between their lengths. The coordination there is 7.2. So it has left its phase, as it was cut. Of the compound's crystals that we calculated, each turned and strained to fit, the nearest to its middle is tetragonal (P4₂/nmc), with the atoms a root-mean-square 0.03 Å off, and the next is polar orthorhombic (Pca2₁), at 0.38 Å. So it may be the same phase turned or shifted.", "energies": {"about": "The film's energy over that of its crystal and the gases, for the area of its two faces, so it's their mean. The cell takes up 8 HF and gives off 4 H2O, as free molecules at 0 K.", "surface_energy_J_per_m2": {"r²SCAN+rVV10": -0.881, "r²SCAN": -1.016, "PBEsol": -0.788, "LDA": -1.026, "one-shot HSE06": -0.831, "HSE06": -0.838}, "the_compound's_usual_phase": "monoclinic (P2₁/c)", "the_film's_energy_over_that_phase's_crystal_and_the_gases_meV_per_cation": {"r²SCAN+rVV10": -140.3, "r²SCAN": -157.2, "PBEsol": -103.4, "LDA": -189.0, "one-shot HSE06": -96.1, "HSE06": -99.1}, "its_own_crystal's_part_of_that_meV_per_cation": {"r²SCAN+rVV10": 94.5, "r²SCAN": 113.7, "PBEsol": 106.7, "LDA": 84.5, "one-shot HSE06": 125.5, "HSE06": 124.3}, "coverage": "7.80 × (O replaced by 2 F) per nm²", "energy_of_the_change_from_the_bare_film_eV": {"for": "each (O replaced by 2 F)", "r²SCAN+rVV10": -2.067, "r²SCAN": -1.954, "PBEsol": -1.746, "LDA": -2.184, "one-shot HSE06": -1.703, "HSE06": -1.709, "methods_agree_on_the_sign": "yes"}}, "r²SCAN+rVV10_stress": {"about": "The film's stress beyond its crystal's, as the mean of its two faces. It's positive where a face would shrink, and x is along the cell's first axis.", "surface_stress_N_per_m": {"xx": -0.7, "yy": -5.91, "xy": -0.35}}, "levels_eV": {"the_top's_vacuum_over_the_bottom's": {"r²SCAN+rVV10": 0.0, "r²SCAN": 0.0, "PBEsol": 0.0, "LDA": 0.0, "HSE06": 0.0}, "about_the_edges": "Against the vacuum beside each face. The film's own edges are its last filled and first empty levels, wherever in the film they lie. The crystal's edges are those of the bulk, placed by the mean potential at the middle layers' cations, so they leave out surface states and confinement.", "the_film's_own_edges": {"r²SCAN+rVV10": {"top": {"ionisation_energy": 8.33, "electron_affinity": 3.98}, "bottom": {"ionisation_energy": 8.33, "electron_affinity": 3.98}, "gap": 4.35}, "one-shot HSE06": {"top": {"ionisation_energy": 9.13, "electron_affinity": 3.46}, "bottom": {"ionisation_energy": 9.13, "electron_affinity": 3.46}, "gap": 5.67}, "HSE06": {"top": {"ionisation_energy": 9.15, "electron_affinity": 3.64}, "bottom": {"ionisation_energy": 9.15, "electron_affinity": 3.64}, "gap": 5.51}}, "the_crystal's_edges": {"r²SCAN+rVV10": {"top": {"ionisation_energy": 8.72, "electron_affinity": 3.91}, "bottom": {"ionisation_energy": 8.72, "electron_affinity": 3.91}, "gap": 4.81}, "one-shot HSE06": {"top": {"ionisation_energy": 9.43, "electron_affinity": 3.39}, "bottom": {"ionisation_energy": 9.43, "electron_affinity": 3.39}, "gap": 6.03}, "HSE06": {"top": {"ionisation_energy": 9.51, "electron_affinity": 3.57}, "bottom": {"ionisation_energy": 9.51, "electron_affinity": 3.57}, "gap": 5.94}}, "change_in_the_crystal's_ionisation_energy_from_the_bare_film_as_the_faces'_mean": {"r²SCAN+rVV10": 0.5, "one-shot HSE06": 0.5, "HSE06": 0.57, "methods_agree_on_the_sign": "yes"}}, "r²SCAN+rVV10_structure": {"about": "Coordinations are Hoppe's effective ones, with their weighted bond lengths. An anion's charge is Bader's, with its hydrogens'. A face's anions are those down to 1.2 Å under its outer layer of cations.", "space_group_within_0.05_A": "P-1", "its_cut_leaves_two_like_faces": true, "the_crystal": {"coordination": 6.7, "bond_A": 2.15, "bader_charge_e": 2.68, "anions": ["8 O on 4 cations at 2.22 Å, -1.34 e"]}, "layers_of_cations_from_the_top": {"coordination": [6.6, 7.1, 7.1, 7.1, 7.1, 6.6], "bond_A": [2.083, 2.159, 2.159, 2.159, 2.159, 2.083], "bader_charge_e": [2.71, 2.69, 2.68, 2.68, 2.69, 2.71]}, "spacings_between_them_A": [2.774, 2.545, 2.546, 2.545, 2.774], "their_changes_from_the_crystal's_percent": [7.1, -1.8, -1.7, -1.7, 7.1], "each_face's_anions_and_any_foreign_ones_inside": {"top": ["3 F on 2 cations at 2.10 Å, -0.74 e", "1 O on 2 cations at 1.94 Å, -1.15 e"], "bottom": ["3 F on 2 cations at 2.10 Å, -0.74 e", "1 O on 2 cations at 1.94 Å, -1.15 e"], "inside": ["2 F on 3 cations at 2.23 Å, -0.80 e"]}, "cell_A": [[5.063, 0.0, 0.0], [0.0, 5.063, 0.0], [0.0, 0.0, 29.6]], "fractional_positions": {"F": "0.2359 0.2315 0.7632; 0.7378 0.1193 0.7450; 0.8589 0.6007 0.7400; 0.8096 0.8460 0.6690; 0.1912 0.6546 0.3310; 0.1418 0.9000 0.2600; 0.2629 0.3814 0.2550; 0.7648 0.2692 0.2368", "O": "0.3562 0.7372 0.7558; 0.2318 0.1946 0.6777; 0.2826 0.6982 0.6711; 0.7044 0.3383 0.6621; 0.2569 0.2853 0.5906; 0.7475 0.7169 0.5897; 0.2494 0.7856 0.5838; 0.7499 0.2153 0.5806; 0.2543 0.2152 0.5048; 0.7480 0.7839 0.5030; 0.2530 0.7168 0.4970; 0.7463 0.2855 0.4952; 0.2512 0.2855 0.4194; 0.7513 0.7151 0.4162; 0.2531 0.7838 0.4103; 0.7441 0.2155 0.4094; 0.2963 0.1624 0.3379; 0.7182 0.8025 0.3289; 0.7689 0.3061 0.3223; 0.6444 0.7634 0.2442", "Hf": "0.0827 0.9309 0.7246; 0.0100 0.5036 0.6298; 0.0003 0.9950 0.5428; 0.0005 0.5057 0.4572; 0.9908 0.9971 0.3702; 0.9180 0.5698 0.2754", "Zr": "0.4904 0.4422 0.7209; 0.4971 0.0192 0.6282; 0.5079 0.5012 0.5432; 0.4930 0.9995 0.4568; 0.5038 0.4815 0.3718; 0.5103 0.0585 0.2791"}}, "notes_on_the_results": {"doubts": ["Any faces with which it leaves its phase are passed over, so its faces needn't be those that it has at other thicknesses.", "The bare film that its change counts from is only metastable, 0.13 J/m² over one that has left the phase, in r²SCAN+rVV10.", "No barrier towards the lower film was calculated, so this one may only rest on a shoulder on the way there."]}, "run_times": ["a crystal's r²SCAN+rVV10 relaxation in VASP, with steps from PET-MAD, 6 runs (12 to 24 atoms): 246 to 776 s each on 16 vCPUs (AMD EPYC, Intel Xeon).", "a search of the faces with the learned potential PET-MAD, 5 runs (36 to 40 atoms): 134 to 476 s each on 16 vCPUs (AMD EPYC, Intel Xeon).", "a film's r²SCAN+rVV10 relaxation in VASP, with steps from PET-MAD, 9 runs (36 to 40 atoms): 486 to 2,299 s each on 16 vCPUs (AMD EPYC).", "relaxations with the learned potential PET-MAD, 5 runs (36 to 40 atoms): 45 to 52 s each on 8 vCPUs (AMD EPYC, Intel Xeon).", "a film's single points in VASP, in r²SCAN+rVV10, r²SCAN, PBEsol and the LDA, with Bader's charges by critic2, 2 runs (36 to 40 atoms): 443 to 543 s each on 16 vCPUs (Intel Xeon).", "a film's one-shot HSE06 single point in VASP, after one in r²SCAN+rVV10, 2 runs (36 to 40 atoms): 294 to 426 s each on 16 vCPUs (Intel Xeon).", "a film's HSE06 single point in VASP, after one in r²SCAN+rVV10, 2 runs (36 to 40 atoms): 1,664 to 2,071 s each on 32 vCPUs (AMD EPYC, Intel Xeon).", "a crystal's single points in VASP, in r²SCAN+rVV10, r²SCAN, PBEsol and the LDA, with Bader's charges by critic2 (12 atoms): 248 s on 8 vCPUs (AMD EPYC).", "a crystal's one-shot HSE06 single point in VASP, after one in r²SCAN+rVV10, 3 runs (12 atoms): 81 to 210 s each on 8 vCPUs (AMD EPYC, Intel Xeon).", "a crystal's HSE06 single point in VASP, after one in r²SCAN+rVV10 (12 atoms): 675 s on 16 vCPUs (Intel Xeon).", "a crystal's single points in VASP, in r²SCAN+rVV10, r²SCAN, PBEsol and the LDA, with Bader's charges by critic2, 2 runs (12 atoms): 173 to 322 s each on 16 vCPUs (AMD EPYC).", "a crystal's HSE06 single point in VASP, after one in r²SCAN+rVV10, 2 runs (12 atoms): 929 to 1,225 s each on 32 vCPUs (AMD EPYC).", "a molecule's r²SCAN+rVV10 relaxation in VASP, and its single points in the other functionals, 2 runs (2 to 3 atoms): 457 to 496 s each on 16 vCPUs (AMD EPYC)."]}